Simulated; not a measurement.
{"property": "XPS core-level shifts at a defect", "host": "bixbyite Y₂O₃", "formula": "Y2O3", "space_group": "Ia-3", "defect": "N on a site of O next to Si on a site of Y", "symbol": "N_O–Si_Y(+2)", "charge": 2, "series": ["Core-level shifts of Si in bixbyite Y₂O₃", "Core-level shifts of N in bixbyite Y₂O₃", "Core-level shifts of the host's atoms around a guest on a site of O next to Si on a site of Y in bixbyite Y₂O₃"], "method": "Every value is calculated by DFT, and not measured, in the plane-wave PAW program VASP 6.6.1. The cell has 160 sites, on a lattice from r²SCAN in our DFT code, with one mean-value k-point, a cutoff of 410 eV and the PAW files N, O, Si_GW and Y_sv. The start is the lowest state of this charge in an earlier search of many sites, shapes and spins, in r²SCAN and HSE06. Its relaxation is in the meta-GGA r²SCAN, as a closed shell. That state's bonds, charges and core levels are used to choose at most three atoms, within 5.5 Å of the defect. On that structure, r²SCAN, the screened hybrid HSE06 and the GGA PBEsol give each one's binding energy as the difference of two total energies (ΔSCF), without and with a whole core hole. Its electron leaves the cell, the valence electrons relax, and the atoms and the other core electrons are held. The hole has no spin, and there is no spin–orbit coupling. Such an energy holds a constant of the PAW file, so only its shift is given, from a reference in the same supercell. Our own code aligns each cell with the perfect one by its far atoms' core levels, and takes out the potential of a charged defect's images, as Kumagai and Oba's point charges (Phys. Rev. B 89, 195205) in the crystal's calculated static permittivity. Bader charges are from critic2, with the smooth valence density summed in the whole density's basins, so they can differ from all-electron ones. The warm-ups start from neutral atoms' density, which in a charged cell draws a harmless warning from VASP's mixer (BRMIX).", "definitions": "A positive shift is to a higher binding energy. It's that between two peaks of one sample, with one Fermi level, in the limit of few defects. A defect that moves the Fermi level also moves all the peaks together, which isn't counted. A charged defect's own potential is counted, with no screening by free carriers or by a nearby defect of the other sign. The initial-state part is from the Kohn–Sham core level in the ground state, and the screening part is the rest, which is negative where the electrons screen the hole better than at the reference. The final state is the one that an SCF with a closed shell reached, and there are no satellites, widths or intensities. Few atoms lie beside a dilute defect, so a shift doesn't show that its peak could be seen. A small v is a vacancy.", "lab_check": "This method missed its lab check, whose mark was a mean miss of 25%. On 36 shifts of a host's atom with one or two known bonds changed, r²SCAN's mean miss was 0.63 eV, or 56% of the measured shifts' mean size (59% in HSE06 and 52% in PBEsol). Of the 34 that were measured at 0.3 eV or more, it gave 33 the right sign and 1 almost no shift, but it gave the smaller shift of Si–H in silicon the wrong sign. All are lines of O, C, Si, Ge or As, so no metal's line was checked, and none was measured at a lone defect in a bulk crystal. They are of the same bond at a surface, at an interface or in a film, where its strain, screening and charge differ. Our shift was too large in 13 of the 14 where our defect was charged (mostly O–H), and too small in 15 of the 22 where it was neutral. On 6 shifts between two forms of a guest, mostly in heavily doped or implanted samples, r²SCAN's mean miss was 2.55 eV (89%), with every sign right. Most of that miss is from two shifts in SiO₂ between forms of opposite charge, which it made about 2.5 times too large.", "known_error": "In our tests in r²SCAN, a cell about twice as large moved 35 shifts at 16 charged defects by a mean 0.02 eV (1.5% of their mean size) and at most 0.08, and 12 shifts at 6 neutral ones by a mean 0.04 eV (6%) and at most 0.15, at a deep defect in silicon. A cutoff of 600 eV with harder PAW files for the light elements moved 20 shifts by a mean 0.01 eV (0.7%). Like atoms' core levels in the perfect cells differ by up to 0.04 eV, and mostly by under 0.01, so a shift of under 0.1 eV means little. Searching 61 defects again, with three times the random moves, found a lower state at 7 of their 183 stable charges (4%).", "notes": ["In our tests on a few gas molecules, the frozen core of this PAW file for Si made Si 2p shifts about 10% larger than all-electron ΔSCF's in PySCF with bonds to F or Cl, and about 20% with bonds to O."], "lines": [{"line": "Si 2p", "atom": "Si1", "which": "the defect's own Si", "neighbours_in_r²SCAN": "3 O at 1.67 to 1.68 Å and 1 N at 1.74 Å", "Bader_charge_in_r²SCAN_e": 3.14, "against": "the line of Si_Y(+1) in the same crystal", "shift_eV": {"r²SCAN": -0.12, "HSE06": -0.11, "PBEsol": -0.1}, "agreement_between_methods": "The three methods don't settle the sign, as at least one is within 0.1 eV of zero. They span 0.02 eV, or 18% of their mean size.", "parts_in_r²SCAN_eV": {"initial_state": -0.02, "screening": -0.1}, "alignment_and_images_included_in_r²SCAN_eV": 0.23, "reference_sites_in_r²SCAN": [{"neighbours": "4 O at 1.69 Å", "Bader_charge_e": 3.16}]}, {"line": "N 1s", "atom": "N2", "which": "the defect's own N", "neighbours_in_r²SCAN": "1 O at 1.60 Å, 1 Si at 1.74 Å and 2 Y at 2.41 to 3.05 Å", "Bader_charge_in_r²SCAN_e": -1.27, "against": "the line of N_O(-1) in the same crystal", "shift_eV": {"r²SCAN": 4.4, "HSE06": 4.52, "PBEsol": 4.1}, "agreement_between_methods": "The three methods agree on the sign. They span 0.42 eV, or 10% of their mean size.", "parts_in_r²SCAN_eV": {"initial_state": 3.77, "screening": 0.63}, "alignment_and_images_included_in_r²SCAN_eV": 0.69, "reference_sites_in_r²SCAN": [{"neighbours": "4 Y at 2.21 to 2.29 Å", "Bader_charge_e": -1.88}]}, {"line": "Y 3d", "atom": "Y9", "which": "the Y whose bonds the defect changes most, or one of several such, which is on or near a site of its own, 2.4 Å from the nearest part of the defect", "neighbours_in_r²SCAN": "5 O at 2.17 to 2.27 Å and 1 N at 2.41 Å", "Bader_charge_in_r²SCAN_e": 2.17, "against": "the line of Y on the same kind of site in the perfect crystal", "shift_eV": {"r²SCAN": 0.44, "HSE06": 0.48, "PBEsol": 0.41}, "shift_from_the_mean_line_of_all_its_sites_eV": {"r²SCAN": 0.42, "HSE06": 0.45, "PBEsol": 0.39}, "agreement_between_methods": "The three methods agree on the sign. They span 0.07 eV, or 16% of their mean size.", "parts_in_r²SCAN_eV": {"initial_state": 0.47, "screening": -0.03}, "alignment_and_images_included_in_r²SCAN_eV": 0.44, "reference_sites_in_r²SCAN": [{"share": 0.25, "neighbours": "6 O at 2.28 Å", "Bader_charge_e": 2.21, "shift_from_the_mean_eV": 0.08}, {"is_this_atom's": true, "share": 0.75, "neighbours": "6 O at 2.25 to 2.33 Å", "Bader_charge_e": 2.2, "shift_from_the_mean_eV": -0.03}]}], "structure_in_r²SCAN": {"shape": "One Si lies 0.52 Å from a 6-fold site of Y, with 3 O at 1.67 to 1.68 Å and 1 N at 1.74 Å. One N lies between the sites, with 1 O at 1.60 Å, 1 Si at 1.74 Å and 2 Y at 2.41 to 3.05 Å. A 4-fold site of O is empty, 2.71 Å from the Si and 1.26 Å from the N. Those two atoms are 1.74 Å apart. The site of Y that holds Si is of kind 2 of 2, which has 6 O at 2.25 to 2.33 Å in the perfect crystal.", "largest_force_eV_per_Å": 0.03, "triplet_above_the_closed_shell_at_this_structure_and_k_point_eV": 2.38, "nearest_and_most_shifted_atoms": {"columns": "atom, x, y and z (Å from the defect's middle), Bader charge (e), and initial-state shift (eV; N 1s, O 1s, Si 2p and Y 3d) from its own site in the perfect crystal, or for one of the defect's own atoms from its reference", "rows": ["Si1 0.774 -0.901 -0.845 +3.14 -0.02", "N2 -0.299 0.301 -0.184 -1.27 +3.77", "O3 -0.814 0.748 -1.633 -1.02 +2.39", "O4 1.693 -1.675 0.313 -1.59 +1.43", "O5 1.866 -0.010 -1.760 -1.58 +1.23", "O6 -0.062 -1.951 -1.857 -1.59 +1.25", "Y7 0.747 2.311 2.069 +2.17 +0.83", "Y8 -2.046 -0.904 2.012 +2.19 +0.67", "Y9 -2.054 1.949 -0.210 +2.17 +0.47", "O10 -0.596 3.445 0.605 -1.47 +0.56", "O11 -3.349 0.296 0.590 -1.47 +0.47", "O12 1.744 0.608 3.037 -1.47 +0.69", "O13 -1.118 -2.525 0.910 -1.42 -0.07", "Y14 0.725 1.529 -3.249 +2.21 +0.68", "O15 -0.912 3.030 3.429 -1.47 +0.43", "O16 -2.976 0.697 3.418 -1.47 +0.35", "Y17 -1.974 -0.773 -3.182 +2.21 +1.03", "Y18 3.343 1.874 -0.920 +2.21 +0.71"]}, "references": {"N_O(-1)": "One N lies on a 4-fold site of O, with 4 Y at 2.21 to 2.29 Å.", "Si_Y(+1)": "One Si lies 0.36 Å from a 6-fold site of Y, with 4 O at 1.69 Å. The site of Y that holds Si is of kind 2 of 2, which has 6 O at 2.25 to 2.33 Å in the perfect crystal."}, "primitive_cell_Å": ["5.3045 5.3045 5.3045", "5.3045 -5.3045 -5.3045", "-5.3045 5.3045 -5.3045"], "supercell_matrix": [[-1, 1, 0], [0, -1, 1], [1, 2, 1]], "nearest_image_Å": 15}, "run_times": ["r²SCAN relaxation in VASP, with core levels and a triplet's single point, 3 runs (160 atoms): 1,226 to 1,927 s each on 16 vCPUs (Intel Xeon).", "r²SCAN relaxation of the perfect cell in VASP, with core levels and Bader charges (160 atoms): 566 s on 16 vCPUs (AMD EPYC).", "r²SCAN single point in VASP, and its Bader charges in critic2, 4 runs (160 atoms): 364 to 779 s each on 16 vCPUs (AMD EPYC, Intel Xeon).", "r²SCAN single points without a core hole and with each, in VASP, from a semilocal warm-up, 5 runs (160 atoms): 598 to 3,636 s each on 16 vCPUs (AMD EPYC, Intel Xeon).", "HSE06 single point without a core hole, in VASP, from a semilocal warm-up, 4 runs (160 atoms): 3,844 to 4,526 s each on 16 vCPUs (AMD EPYC, Intel Xeon).", "HSE06 single point with a core hole, in VASP, from a semilocal warm-up, 8 runs (160 atoms): 2,257 to 4,084 s each on 16 vCPUs (AMD EPYC, Intel Xeon).", "PBEsol single points without a core hole and with each, in VASP, from a semilocal warm-up, 5 runs (160 atoms): 494 to 1,552 s each on 16 vCPUs (AMD EPYC, Intel Xeon).", "PBEsol single point without a core hole, in VASP, from a semilocal warm-up (160 atoms): 256 s on 16 vCPUs (AMD EPYC)."]}